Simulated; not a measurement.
{"fragment": "MoOCl3", "formula": "MoOCl3", "face": "Mo(110)", "about": "Part of a network of reactions for the thermal atomic layer deposition of Mo on itself. The slab was cut from the crystal at rev-vdW-DF2's lattice (a = 3.149 Å), and is 6.7 Å thick, with its lowest 50% of atoms held. In rev-vdW-DF2's tests of this slab with Cl, CO and an adatom, a finer k-mesh than the energies' moved an energy of adsorption by up to 0.03 eV (1.5%), a wider cell (where the site was the same) by 0.02 eV (0.8%), and more held layers by 0.02 eV (0.9%), where the percentages are of those energies' mean size. ", "method": "Plane-wave PAW DFT. rev-vdW-DF2 made the structures and vibrations, from starts that learned potentials proposed, and r²SCAN+rVV10, optB88-vdW and RPBE are single points on those structures. optB88-vdW is close kin to rev-vdW-DF2, so their agreement shows little, and RPBE has no dispersion, so it binds large fragments too weakly. A star marks what is adsorbed. Each fragment is alone in its cell on a clean face, where a film that grows is crowded and rough. Energies are electronic, with no zero-point energy unless they say so. The slab is Mo64, with its lowest 32 atoms held, in a cell of 1.12 nm² by 22.5 Å, with a dipole correction. Its k-mesh is 2×2 shifted for structures and 3×3 for energies, which are extrapolated from a Gaussian smearing of 0.2 eV. Each energy had a search for lower electronic states. rev-vdW-DF2's also tested for a magnet, and the other methods have spin only where it found one. Free molecules and solids were relaxed in rev-vdW-DF2 too, in cells and meshes of their own, and each method has one cutoff for them and the slab. Atoms count as bonded within 1.22 times the sum of their covalent radii plus 0.1 Å, and hollows of different stacking aren't told apart. Wavenumbers are with the slab held still, so by the reduced mass the stretch of a bond to one of its atoms is too low, by up to about half where that atom is much the lighter.", "search": "The learned potential PET-MAD relaxed 64 starts, which were made by bringing the free molecule down onto the face, and as that could put its centre on the slab, 48 more that were docked. It then tried 32 changes to the lowest. Another learned potential relaxed 96 more starts. DFT relaxed 5 of the proposed structures.", "known_errors": ["Against 9 binding energies of H, O and small molecules on Ru, Rh and Ir, derived from measurements, the mean absolute error was 0.33 eV (29% of the mean size) in rev-vdW-DF2, 0.49 (43%) in r²SCAN+rVV10, 0.33 (29%) in optB88-vdW and 0.29 (25%) in RPBE. In rev-vdW-DF2, all of them were too strong. RPBE's error is mostly that of NH₃ and two alkanes, which it binds too weakly or not at all. In rev-vdW-DF2, 7 differences between them of over 0.2 eV (0.61 on average) were 25% off, and 100% had the right sign. So rev-vdW-DF2 missed our pass mark (0.2 eV and 25%, with differences under 50% off and 85% right in sign). Trends between faces are barely tested. No measured case had a halogen, a precursor or a large ligand, or was on Mo or a compound.", "In all 26 whole reactions that were checked against tabulated enthalpies (of metal halides, carbonyls and RuO₄), all four methods put the way from the gaseous precursor to the film too far uphill, by a mean 1.6 to 1.9 eV a molecule (47% to 57% of the mean size). Their spread doesn't show this error, and how it's shared among the steps is unknown.", "A random 75 early fragments were searched again, about three times as hard and from another seed. In rev-vdW-DF2 that found a state over 0.1 eV lower (3% of a mean formation energy) in 6 of them, by at most 0.8 eV. The larger ones among them had had about 50 to 65 starts on PET-MAD, where later ones have 112."], "first_starts_that_became_something_else_on_PET-MAD": {"MoOCl2* + Cl*": 30, "MoOCl* + 2 Cl*": 26, "MoCl2* + Cl* + O*": 3, "MoCl* + 2 Cl* + O*": 1}, "adsorption_energy_eV": {"reaction": "MoOCl3(g) → MoOCl3*", "unpaired_electrons_in_the_gas": 1, "rev-vdW-DF2": -5.36, "r²SCAN+rVV10": -5.81, "optB88-vdW": -5.28, "RPBE": -3.18, "range": "2.63 eV, 54% of their mean size (0.53 eV without RPBE)", "signs": "agree"}, "formation_energy_eV": {"reaction": "Mo(solid) + 3 HCl(g) + H2O(g) → MoOCl3* + 2.5 H2(g)", "rev-vdW-DF2": -5.78, "r²SCAN+rVV10": -6.29, "optB88-vdW": -6.03, "RPBE": -3.82, "range": "2.47 eV, 45% of their mean size (0.51 eV without RPBE)", "signs": "agree"}, "desorption": {"about": "Whole, by detailed balance with an ideal gas, assuming that every collision sticks with no barrier, on 15 sites a nm². It may react sooner. The adsorbate's atoms vibrate harmonically on a rigid slab, with imaginary modes and those under 50 cm⁻¹ raised to that, which understates the entropy of what is loosely bound.", "°C": [200, 300, 400], "rev-vdW-DF2_zero_point_change_on_adsorbing_eV": 0.01, "free_energy_of_adsorption_at_10_Pa_eV": {"rev-vdW-DF2": [-3.83, -3.53, -3.22], "r²SCAN+rVV10": [-4.29, -3.98, -3.67], "optB88-vdW": [-3.75, -3.44, -3.14], "RPBE": [-1.65, -1.34, -1.04]}, "log10_rate_constant_per_s": {"rev-vdW-DF2": [-37.1, -27.3, -20.5], "r²SCAN+rVV10": [-41.9, -31.3, -23.8], "optB88-vdW": [-36.2, -26.6, -19.8], "RPBE": [-13.8, -8.1, -4.1], "range": [28.1, 23.2, 19.7], "range_without_RPBE": [5.7, 4.7, 4.0]}}, "in_rev-vdW-DF2": {"bonded": "Mo to 4 Mo; Cl to 3 Mo; Cl to 2 Mo (×2); O to 3 Mo", "bonds_to_the_slab_Å": {"Mo1–Mo(s)": [2.43, 2.62, 2.68, 3.38], "Cl2–Mo(s)": [2.68, 2.71, 2.74], "Cl3–Mo(s)": [2.62, 2.69], "Cl4–Mo(s)": [2.62, 2.64], "O5–Mo(s)": [2.1, 2.13, 2.17]}, "own_bonds_Å": {"Mo1–Cl2": 2.58, "Mo1–Cl3": 2.58, "Mo1–Cl4": 2.45, "Mo1–O5": 2.16}, "bader_charge_e": -2.12, "bader_charges_e": {"Mo1": 0.79, "Cl2": -0.61, "Cl3": -0.6, "Cl4": -0.59, "O5": -1.11}, "work_function_eV": {"clean": 4.84, "with_it": 4.5}, "d_band_centre_of_the_bonded_atoms_when_clean_eV": -0.21, "largest_move_of_a_slab_atom_Å": 0.15, "wavenumbers_cm-1": "64 95 100 107 123 147 160 167 200 213 239 277 330 366 448", "poses_and_their_eV_above_it_on_the_structures_mesh": [["Mo to 4 Mo; Cl to 3 Mo; Cl to 2 Mo (×2); O to 3 Mo", 0.0], ["Mo to 4 Mo; Cl to 3 Mo; Cl to 1 Mo; Cl to 2 Mo; O to 1 Mo", 0.09], ["Mo to 3 Mo; Cl to 2 Mo (×2); Cl to 3 Mo; O to 3 Mo", 0.13], ["Mo to 3 Mo; Cl to 2 Mo (×2); Cl to 3 Mo; O to 2 Mo", 0.42]], "structure_Å": "Mo1 0.00 0.00 1.92; Cl2 1.04 -2.36 2.15; Cl3 -2.38 -0.90 2.34; Cl4 -0.78 2.29 2.27; O5 1.93 0.83 1.42; Mo(s) 1.65 -0.77 0.04; Mo(s) 0.66 1.85 0.10; Mo(s) -1.22 -0.83 0.00; Mo(s) -2.08 1.88 0.03; Mo(s) 2.52 -3.31 0.06; Mo(s) -0.23 -3.36 0.02; Mo(s) -3.87 -0.76 0.11; Mo(s) 3.40 1.75 0.11"}, "doubts": ["Some of these results are doubtful; see the notes after them."], "notes_on_the_results": {"doubts": ["In DFT 1 of its 5 starts didn't stay whole, and the lowest of those became MoOCl2* + Cl*, so this minimum may be a high and short-lived one, whose energy is no guide to how strongly the face binds it."]}, "run_times": ["a search for a fragment's poses with the learned potential PET-MAD (69 atoms): 358 s on 16 vCPUs (AMD EPYC).", "relaxations with a learned potential, and not DFT (69 atoms): 19 s on one shared H100.", "rev-vdW-DF2 relaxation of a slab, 6 runs (64 to 69 atoms): 29 to 177 s each on 16 vCPUs (AMD EPYC).", "rev-vdW-DF2 single point on a slab, with a search for lower electronic states, 4 runs (64 to 69 atoms): 19 to 242 s each on 16 vCPUs (AMD EPYC).", "r²SCAN+rVV10 single point on a slab, with a search for lower electronic states, 2 runs (64 to 69 atoms): 123 to 153 s each on 16 vCPUs (AMD EPYC).", "optB88-vdW single point on a slab, with a search for lower electronic states, 2 runs (64 to 69 atoms): 35 to 37 s each on 16 vCPUs (AMD EPYC).", "RPBE single point on a slab, with a search for lower electronic states, 2 runs (64 to 69 atoms): 32 to 33 s each on 16 vCPUs (AMD EPYC).", "rev-vdW-DF2 force constants of an adsorbate by finite differences in the DFT code (69 atoms): 289 s on 16 vCPUs (AMD EPYC)."]}